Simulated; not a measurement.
{"formula": "Ca2PdF6", "space_group": "P4_2/mnm", "property": "refractive index and optical absorption", "method": {"name": "r²SCAN by independent particles, moved to HSE06's gap, without excitons, local fields, phonons or spin–orbit coupling", "program": "dft", "known_error": "We have no test on magnets, and in our tests on 54 other crystals with direct gaps over 1.2 eV, it missed the refractive index measured below the gap by 3% on average."}, "notes": ["In a magnet one shift for all transitions is crude, and those within an ion's own shell, which colour many such crystals, are missing.", "The onsets share the error of HSE06's gap. In our one test on a magnet of a 4d or 5d metal HSE06's gap was about 2 eV wider than the measured one, and in 44 magnetic insulators of 3d metals it missed by 0.7 eV on average.", "The remaining notes are on the crystal's structure and ground state.", "r²SCAN can choose the wrong magnetic order, or give one to a crystal that really has none."], "caution": "The crystal's structure or ground state is in some doubt; see the notes after the results.", "structure": {"cell": {"a": 5.111, "c": 10.52}, "sites": [["Ca", "4e", 0, 0, 0.334], ["Pd", "2a", 0, 0, 0], ["F", "4f", 0.3013, 0.3013, 0], ["F", "8j", 0.3096, 0.3096, 0.337]], "relaxed_in": "r²SCAN", "starting_structure": "a calculated one from the Alexandria database"}, "values": {"refractive_index_at_long_wavelengths": 1.49, "electronic_permittivity": 2.23, "refractive_index_at_589_nm": 1.51, "refractive_index_at_589_nm_by_polarisation": {"across c": 1.5, "along c": 1.53}, "birefringence_at_long_wavelengths": 0.033, "birefringence_at_589_nm": 0.034, "abbe_number": 57, "onset_of_direct_absorption_at_1_per_μm_eV": 4.37, "onset_above_band_gap_eV": 0.09, "onset_of_direct_absorption_at_10_per_μm_eV": 4.41, "direct_absorption_at_589_nm_per_μm": 0, "efficiency_of_an_ideal_solar_cell_0.5_μm_thick_by_direct_absorption_percent": 0.0}, "ground_state": {"method": "r²SCAN", "program": "dft", "energy_above_hull_meV_per_atom": 69, "magnetic_order": "antiferromagnetic"}, "notes_on_the_results": {"notes": ["Every transition is moved up by 1.80 eV, which makes the least direct gap 4.28 eV, as in HSE06. That is also its band gap.", "The transition across r²SCAN's least direct gap is forbidden or nearly so: its Kane energy 2|p|²/m is under 0.01 eV. The first transition at that point whose mean Kane energy is 1 eV or more lies 2.85 eV higher.", "Some polarisation reaches 1 per μm at 4.29 eV, and each has done so by 4.37 eV. But they don't all reach it at once until 6.76 eV. By axis, it is first reached at 4.37 eV across c and 4.29 eV along c.", "Up to 11 eV, the mean ε₂, smoothed by 0.1 eV, has peaks of 0.24 at 4.4 eV, 1.8 at 7.2 eV and 2.0 at 7.7 eV.", "The remaining notes are on the crystal's structure and ground state.", "Another structure of this formula, one built by analogy with a form of Ba₂PdF₆, in space group Cmce, lies 59 meV per atom below the crystal.", "Without a U, the gap in r²SCAN of a compound with moments on an open d shell can be several times too narrow."]}, "run_times": {"this_property": ["HSE06 single point with band energies (36 atoms, 12 k-points, bands at 6 k-points, spin-polarised): 2.5 min on 16 vCPUs (AMD EPYC).", "r²SCAN single point with independent-particle optics (36 atoms, 72 k-points, 334 bands, k·p interpolation between the k-points, spin-polarised): 3.7 min on 16 vCPUs (AMD EPYC).", "r²SCAN single point with independent-particle optics (36 atoms, 72 k-points, 1 k-point for the optics, 113 empty bands, spin-polarised): 2.1 min on 16 vCPUs (AMD EPYC).", "Together these used 2.2 vCPU-hours."]}}